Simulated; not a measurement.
{"formula": "BaSr2Zn2", "space_group": "C2/m", "property": "plasma frequency and Fermi velocity", "method": {"name": "r²SCAN", "program": "The DFT code and BoltzTraP2 26.3.1", "known_error": "In our tests on 28 metals, its plasma frequencies missed the measured ones by 13% in the median and were mostly too high, most of all in the magnets Fe and FeSn, at 1.7 and 2.6 times the measured."}, "notes": ["BoltzTraP2 interpolated the bands from 858 irreducible k-points. The sums over the Fermi surface are at 300 K, without spin–orbit coupling. The plasma frequency is Drude's, unscreened. All electrons are taken to have one mean free path λ, which isn't calculated. Correlations that make electrons heavier are left out.", "These are the figures of the magnetic order that is given, and can change much with that order.", "The remaining notes are on the crystal's structure and ground state.", "r²SCAN can give a metal moments that are too large, or that the real one lacks, and can choose the wrong order."], "caution": "The crystal's structure or ground state is in some doubt; see the notes after the results.", "values": {"plasma_frequency_eV": 2.86, "rms_fermi_velocity_1e5_m_per_s": 3.61, "resistivity_times_mean_free_path_1e-16_ohm_m2": 24.5, "lowest_plasma_frequency_eV": 2.08, "highest_plasma_frequency_eV": 3.54, "resistivity_times_mean_free_path_along_best_axis_1e-16_ohm_m2": 18.3, "resistivity_times_mean_free_path_along_worst_axis_1e-16_ohm_m2": 37.9, "spin_polarisation_of_current_percent": -7}, "structure": {"cell": {"a": 13.927, "b": 4.508, "c": 6.264, "beta": 100.26}, "sites": [["Ba", "2a", 0, 0, 0], ["Sr", "4i", 0.3525, 0, 0.4295], ["Zn", "4i", 0.2638, 0, 0.9149]], "relaxed_in": "r²SCAN", "starting_structure": "a calculated one from the Alexandria database"}, "ground_state": {"method": "r²SCAN", "program": "dft", "energy_above_hull_meV_per_atom": null, "magnetic_order": "ferromagnetic", "kind_of_order_is_decided_in_this_method": false}, "notes_on_the_results": {"notes": ["The plasma frequency is 3.54 eV along b, 2.77 at 8° from [101] and 2.08 at 23° from c, with a root mean square of 2.86.", "The resistivity times λ is 18.3 × 10⁻¹⁶ Ω m² along b, 24.2 at 10° from [101] and 37.9 at 25° from c, with a harmonic mean of 24.5.", "The mean plasma frequency is 1.95 eV for the majority spin and 2.09 eV for the minority spin, which add in squares. In these sums the two spins have 0.55 and 0.38 states per eV and atom, with root-mean-square velocities of 3.19 and 4.15 × 10⁵ m/s. With one relaxation time, the current's spin polarisation is 7%, in favour of the minority spin.", "The remaining notes are on the crystal's structure and ground state.", "The magnetic order is undecided, since no order with opposed spins was tried."]}, "run_times": {"this_property": ["r²SCAN single point with band energies, 5 runs (5 atoms, 512 k-points, spin-polarised): from 31 s (bands at 119 k-points) to 68 s (bands at 320 k-points) on 16 vCPUs (Intel Xeon), summing to 4.3 min.", "BoltzTraP2, band interpolation and Boltzmann transport, 3 runs (5 atoms, 9 bands): from 4 s (119 irreducible k-points) to 5 s (858 irreducible k-points) on 4 vCPUs (AMD EPYC), summing to 13 s.", "Together these used 70 vCPU-minutes."]}}